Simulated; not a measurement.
{"formula": "Pd2Pt5Sn", "space_group": "Pbam", "property": "band gap", "method": {"name": "HSE06, without phonons or spin–orbit coupling", "program": "dft", "known_error": "In our tests HSE06 closed several narrow gaps, of up to 0.3 eV, and an optical one of 0.75 eV. A zero can also be false where the real crystal has a lower symmetry."}, "structure": {"cell": {"a": 5.597, "b": 11.204, "c": 3.994}, "sites": [["Pd", "4g", 0.238, 0.3777, 0], ["Pt", "2b", 0, 0, 0.5], ["Pt", "4g", 0.2357, 0.128, 0], ["Pt", "4h", 0.0148, 0.7482, 0.5], ["Sn", "2d", 0, 0.5, 0.5]], "relaxed_in": "r²SCAN", "starting_structure": "a calculated one from the Alexandria database"}, "values": {"band_gap_eV": 0.0, "band_gap_with_spin_orbit_eV": null}, "ground_state": {"method": "r²SCAN", "program": "dft", "energy_above_hull_meV_per_atom": 15, "band_gap_eV": 0.0, "band_gap_with_spin_orbit_eV": 0.0, "magnetic_order": "none"}, "notes_on_the_results": {"notes": ["HSE06 with spin–orbit coupling wasn't run, since so plain a metal would have no gap with it either."]}, "run_times": {"this_property": ["HSE06 single point with band energies (16 atoms, 64 k-points, bands at 8 k-points): 1.8 min on 16 vCPUs (Intel Xeon)."]}}